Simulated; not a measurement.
{"formula": "Sb2Se3", "space_group": "R-3c", "property": "surface energy and band edges", "of": {"face": "(0 0 0 1)", "termination": "Sb, with 3 Se at 1.43 Å beneath it as cut"}, "method": {"name": "r²SCAN+rVV10 on a slab, with HSE06 for the band edges that are marked so", "program": "dft", "known_error": "In our tests on ten faces, ionisation energies were on average 0.4 eV off in HSE06 and 0.8 in r²SCAN, and up to 1.1 and 1.7 too low (MgO), and seven faces' affinities 0.3 and 0.4 eV off on average, and up to 0.9 and 1.2; the surface energy is untested."}, "notes": ["The cut breaks 12.9 Sb–Se (2.78 Å) bonds per nm², for the two new faces together.", "The slab is bare and stoichiometric. A learned potential (PET-OMat) chose its cut and starting positions, from which r²SCAN+rVV10 relaxed it, with its middle held. A reconstruction may have been missed.", "The remaining notes are on the crystal's structure and ground state.", "The ground state's two gaps alone don't show whether spin–orbit coupling has inverted the bands."], "caution": "Some of these results are doubtful; see the notes after them.", "values": {"surface_energy_J_per_m2": 0.31, "ionisation_energy_eV": 4.58, "electron_affinity_eV": 4.47, "ionisation_energy_hse06_eV": 4.68, "electron_affinity_hse06_eV": 4.34, "gap_at_face_eV": 0.11, "tensile_surface_stress_averaged_over_directions_N_per_m": 1.0, "outer_atoms_move_out_from_slab_middle_A": {"Sb": -0.59}}, "measured": ["Measured on Sb2Se3 (Pnma): electron affinity 4.15 eV.", "Measured on Sb2Se3 (orthorhombic, Pbnm setting, Pnma): ionisation energy 5.13 eV ((100) face, XPS valence band edge and secondary electron cut-off)."], "structure": {"cell": {"a": 7.324, "c": 19.223}, "sites": [["Sb", "12c", 0, 0, 0.1577], ["Se", "18e", 0.2922, 0, 0.25]], "relaxed_in": "r²SCAN+rVV10", "starting_structure": "a calculated one from the Alexandria database", "slab": {"atoms": 30, "thickness_A": 19.2, "surface_cell": {"a": 7.32, "b": 7.32, "gamma": 120.0}}}, "ground_state": {"method": "r²SCAN+rVV10", "program": "dft", "energy_above_hull_meV_per_atom": 115, "magnetic_order": "none"}, "notes_on_the_results": {"notes": ["The values leave out spin–orbit coupling, which takes the crystal's gap from 0.11 to 0.07 eV, and can move both band edges. If it inverts the bands, the real face may have states that cross the gap.", "Another cut of this face gives 0.24 J/m².", "The remaining notes are on the crystal's structure and ground state.", "The crystal lies 115 meV per atom above another structure of this formula, a measured one (COD 1537807) in space group Pnma, whose strongest bonds, judged by their lengths, form chains.", "In r²SCAN+rVV10, a gap as narrow as this crystal's is often half the real one, or less."]}, "run_times": {"this_property": ["The learned potential PET-OMat, first guess at the structure, which DFT may not use (10 atoms): 9 s on 4 vCPUs (AMD EPYC).", "The learned potential PET-OMat, screening and relaxations of candidate slabs, 3 runs (at most 128 atoms): from 27 s (1 face) to 4.9 min (13 faces) on 16 vCPUs (AMD EPYC), summing to 6.4 min.", "r²SCAN+rVV10 relaxation in a fixed cell, 8 runs (cell with vacuum): from 12 s (20 atoms, 16 k-points, 5 steps) to 2.8 min (80 atoms, 6 k-points, 10 steps) on 16 vCPUs (AMD EPYC), summing to 7.0 min.", "r²SCAN+rVV10 single point, 7 runs (cell with vacuum): from 12 s (30 atoms, 16 k-points) to 94 s (80 atoms, 9 k-points) on 16 vCPUs (AMD EPYC), summing to 4.0 min.", "r²SCAN+rVV10 single point, 7 runs: from 16 s (10 atoms, 96 k-points) to 31 s (10 atoms, 126 k-points) on 4 vCPUs (AMD EPYC), summing to 2.5 min.", "r²SCAN+rVV10 single point with band energies, 4 runs (cell with vacuum): from 18 s (30 atoms, 16 k-points, bands at 8 k-points) to 3.1 min (80 atoms, 9 k-points, bands at 14 k-points) on 16 vCPUs (AMD EPYC), summing to 4.5 min.", "r²SCAN+rVV10 single point with band energies (10 atoms, 4×4×4 k-mesh, bands at 1 k-point): 10 s on 4 vCPUs (AMD EPYC).", "HSE06 single point with band energies, 4 runs (10 atoms, 4×4×4 k-mesh): from 42 s (bands at 4 k-points) to 53 s (bands at 11 k-points) on 16 vCPUs (AMD EPYC), summing to 3.1 min.", "HSE06 single point, 3 runs (9 k-points, cell with vacuum): from 35 s (20 atoms) to 1.9 min (30 atoms) on 16 vCPUs (AMD EPYC), summing to 3.1 min.", "Together these used 7.7 vCPU-hours.", "These runs were for 4 cuts of its faces together."]}}